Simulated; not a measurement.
{"material": "amorphous Al₀.₅Sn₀.₅O₁.₀₇N₀.₄₆ on GaN", "family": "amorphous insulators on GaN and silicon carbide", "design": {"channel": "GaN", "host": "Al", "guest": "Sn", "share": 0.5, "nitrogen": 0.3}, "what": "one periodic stack of amorphous Al₀.₅Sn₀.₅O₁.₀₇N₀.₄₆ and GaN(0001), with two interfaces", "formula": "Al25Ga120Sn25H18N145O59", "method": "Quenched from the melt with the learned potential PET-MAD, and partly relaxed in r²SCAN with the channel's inner planes held. The barriers use this stack's line-up, HSE06 edges for the channel, and dielectric-dependent PBE0 edges for the vibrating glass. The channel is two mirrored halves, whose backs are capped with hydrogen and face each other across a gap.", "check_against_measurements": {"summary": "Barriers for holes were compared with 18 photoemission values from three groups, mostly of simple oxides on GaN. A change of insulator within one group's values was 0.63 eV off, against 1.03 eV for predicting no change, but among the metal oxides alone it was hardly better than predicting no change. Barriers for electrons failed the same check (1.6 eV off, no better than no change), and oxynitrides, the interface's own dipole and the other properties are unchecked.", "properties": {"barrier for holes": {"bar": "missed, with an error in a change of 0.63 eV, where 0.5 was allowed and predicting no change gives 1.03", "least_change_taken_as_resolved": "0.65 eV"}}, "failed": {"barrier for electrons": "an error in a change of 1.63 eV, against a bar of 0.50 and 1.60 for predicting no change"}}, "caveats": ["By our own rule, a cell is partly crystallised if its cations' strongest Bragg peak is over half a perfect crystal's. Glassy ones have 0.15 to 0.4 of it, and some lie between.", "The hybrid's gaps of these glasses can miss those of real films by about 2 eV either way. Silica's is 9.9 eV against a measured 8.9 (Afanas'ev and Stesmans, 2000), and MgO's barriers on GaN are 2.3 eV for holes and 0.1 for electrons, against a measured 1.2 and 2.8 (Supardan and colleagues, 2019)."], "caution": "Some of these results are doubtful; see the notes after them.", "against_photoemission": "This very pair wasn't compared. In the check's Al₂O₃ on GaN, the insulator's conduction edge over the channel's valence edge is 0.13 eV above the median of 3 series of measurements (whose values span 0.8 eV), and the barrier for holes is within 0.1 eV of the median of 2 series of measurements (whose values span 0.8 eV). In the check's Al₀.₆₄Ti₀.₃₆O₁.₆₈ on GaN, the insulator's conduction edge over the channel's valence edge is 1.55 eV above one group's measured value, and the barrier for holes is 0.66 eV above one group's measured value. Nitrogen moves the valence edge, and this design may miss by another amount.", "quench_ps": 13.8, "partly_crystallised": false, "strongest_bragg_peak_of_the_cations": 0.381, "barriers_ev": {"electrons": -0.441, "holes": -0.058}, "r2scan_gap_at_one_k_point_ev": 1.134, "largest_force_left_ev_angstrom": 0.063, "structure_from_learned_potential": {"lattice_angstrom": [[9.567, 5.524, 0.0], [-9.567, 5.524, 0.0], [0.0, 0.0, 46.29]], "sites_fractional": [["Ga", 0.0054, 0.4962, 0.6045], ["Ga", 0.1681, 0.8304, 0.606], ["Ga", 0.0047, 0.9993, 0.6052], ["Ga", 0.1708, 0.3309, 0.6085], ["Ga", 0.3378, 0.6635, 0.606], ["Ga", 0.3383, 0.1665, 0.6036], ["Ga", 0.5006, 0.4984, 0.6061], ["Ga", 0.6699, 0.8277, 0.6075], ["Ga", 0.5019, 0.9967, 0.6053], ["Ga", 0.6721, 0.333, 0.6083], ["Ga", 0.8358, 0.6603, 0.6046], ["Ga", 0.8386, 0.1675, 0.6082], ["N", 0.1704, 0.6645, 0.5917], ["N", 0.3361, 0.9979, 0.5914], ["N", 0.1706, 0.1658, 0.5918], ["N", 0.335, 0.496, 0.5918], ["N", 0.5054, 0.8319, 0.5924], ["N", 0.5073, 0.3345, 0.5926], ["N", 0.6689, 0.6625, 0.5921], ["N", 0.835, 0.9983, 0.5932], ["N", 0.6699, 0.166, 0.5933], ["N", 0.8367, 0.4945, 0.5918], ["N", 0.0005, 0.8302, 0.592], ["N", 0.0043, 0.3294, 0.5922], ["Ga", 0.1673, 0.6665, 0.5499], ["Ga", 0.3336, 0.9994, 0.5497], ["Ga", 0.1669, 0.1673, 0.55], ["Ga", 0.333, 0.499, 0.5502], ["Ga", 0.5008, 0.8329, 0.5503], ["Ga", 0.5019, 0.3343, 0.5502], ["Ga", 0.6665, 0.6664, 0.5501], ["Ga", 0.833, 0.9999, 0.5508], ["Ga", 0.6677, 0.1672, 0.5508], ["Ga", 0.8334, 0.4987, 0.5499], ["Ga", 0.0003, 0.8331, 0.5499], ["Ga", 0.0006, 0.3322, 0.5504], ["N", 0.0, 0.5, 0.5362], ["N", 0.1667, 0.8333, 0.5362], ["N", 0.0, 0.0, 0.5362], ["N", 0.1667, 0.3333, 0.5362], ["N", 0.3333, 0.6667, 0.5362], ["N", 0.3333, 0.1667, 0.5362], ["N", 0.5, 0.5, 0.5362], ["N", 0.6667, 0.8333, 0.5362], ["N", 0.5, 0.0, 0.5362], ["N", 0.6667, 0.3333, 0.5362], ["N", 0.8333, 0.6667, 0.5362], ["N", 0.8333, 0.1667, 0.5362], ["Ga", 0.0, 0.5, 0.4939], ["Ga", 0.1667, 0.8333, 0.4939], ["Ga", 0.0, 0.0, 0.4939], ["Ga", 0.1667, 0.3333, 0.4939], ["Ga", 0.3333, 0.6667, 0.4939], ["Ga", 0.3333, 0.1667, 0.4939], ["Ga", 0.5, 0.5, 0.4939], ["Ga", 0.6667, 0.8333, 0.4939], ["Ga", 0.5, 0.0, 0.4939], ["Ga", 0.6667, 0.3333, 0.4939], ["Ga", 0.8333, 0.6667, 0.4939], ["Ga", 0.8333, 0.1667, 0.4939], ["N", 0.1667, 0.6667, 0.4801], ["N", 0.3333, 1.0, 0.4801], ["N", 0.1667, 0.1667, 0.4801], ["N", 0.3333, 0.5, 0.4801], ["N", 0.5, 0.8333, 0.4801], ["N", 0.5, 0.3333, 0.4801], ["N", 0.6667, 0.6667, 0.4801], ["N", 0.8333, 1.0, 0.4801], ["N", 0.6667, 0.1667, 0.4801], ["N", 0.8333, 0.5, 0.4801], ["N", 0.0, 0.8333, 0.4801], ["N", 1.0, 0.3333, 0.4801], ["Ga", 0.1667, 0.6667, 0.4378], ["Ga", 0.3333, 1.0, 0.4378], ["Ga", 0.1667, 0.1667, 0.4378], ["Ga", 0.3333, 0.5, 0.4378], ["Ga", 0.5, 0.8333, 0.4378], ["Ga", 0.5, 0.3333, 0.4378], ["Ga", 0.6667, 0.6667, 0.4378], ["Ga", 0.8333, 1.0, 0.4378], ["Ga", 0.6667, 0.1667, 0.4378], ["Ga", 0.8333, 0.5, 0.4378], ["Ga", 0.0, 0.8333, 0.4378], ["Ga", 1.0, 0.3333, 0.4378], ["N", 0.0, 0.5, 0.424], ["N", 0.1667, 0.8333, 0.424], ["N", 0.0, 0.0, 0.424], ["N", 0.1667, 0.3333, 0.424], ["N", 0.3333, 0.6667, 0.424], ["N", 0.3333, 0.1667, 0.424], ["N", 0.5, 0.5, 0.424], ["N", 0.6667, 0.8333, 0.424], ["N", 0.5, 0.0, 0.424], ["N", 0.6667, 0.3333, 0.424], ["N", 0.8333, 0.6667, 0.424], ["N", 0.8333, 0.1667, 0.424], ["Ga", 0.0, 0.5, 0.3817], ["Ga", 0.1667, 0.8333, 0.3817], ["Ga", 0.0, 0.0, 0.3817], ["Ga", 0.1667, 0.3333, 0.3817], ["Ga", 0.3333, 0.6667, 0.3817], ["Ga", 0.3333, 0.1667, 0.3817], ["Ga", 0.5, 0.5, 0.3817], ["Ga", 0.6667, 0.8333, 0.3817], ["Ga", 0.5, 0.0, 0.3817], ["Ga", 0.6667, 0.3333, 0.3817], ["Ga", 0.8333, 0.6667, 0.3817], ["Ga", 0.8333, 0.1667, 0.3817], ["N", 0.1667, 0.6667, 0.3679], ["N", 0.3333, 1.0, 0.3679], ["N", 0.1667, 0.1667, 0.3679], ["N", 0.3333, 0.5, 0.3679], ["N", 0.5, 0.8333, 0.3679], ["N", 0.5, 0.3333, 0.3679], ["N", 0.6667, 0.6667, 0.3679], ["N", 0.8333, 1.0, 0.3679], ["N", 0.6667, 0.1667, 0.3679], ["N", 0.8333, 0.5, 0.3679], ["N", 0.0, 0.8333, 0.3679], ["N", 1.0, 0.3333, 0.3679], ["H", 0.3333, 1.0, 0.3458], ["H", 0.1667, 0.1667, 0.3458], ["H", 0.3333, 0.5, 0.3458], ["H", 0.5, 0.8333, 0.3458], ["H", 0.6667, 0.6667, 0.3458], ["H", 0.6667, 0.1667, 0.3458], ["H", 0.8333, 0.5, 0.3458], ["H", 0.0, 0.8333, 0.3458], ["H", 1.0, 0.3333, 0.3458], ["Ga", 0.9977, 0.4988, 0.0009], ["Ga", 0.1669, 0.8291, 0.9995], ["Ga", 0.9978, 0.9993, 0.9974], ["Ga", 0.1669, 0.331, 0.0007], ["Ga", 0.3317, 0.6638, 0.0005], ["Ga", 0.3318, 0.161, 0.9995], ["Ga", 0.5, 0.4976, 0.9988], ["Ga", 0.6656, 0.8307, 0.999], ["Ga", 0.4954, 0.9948, 0.0014], ["Ga", 0.6652, 0.3312, 0.998], ["Ga", 0.8309, 0.6645, 0.0008], ["Ga", 0.8329, 0.1626, 0.0005], ["N", 0.1645, 0.6641, 0.0143], ["N", 0.329, 0.9952, 0.0145], ["N", 0.1654, 0.1624, 0.0137], ["N", 0.3333, 0.4982, 0.0142], ["N", 0.4977, 0.8296, 0.014], ["N", 0.4975, 0.3288, 0.0131], ["N", 0.6651, 0.6639, 0.014], ["N", 0.8341, 0.9968, 0.0144], ["N", 0.6644, 0.1635, 0.0138], ["N", 0.8309, 0.4974, 0.014], ["N", 0.001, 0.8333, 0.0126], ["N", 0.9997, 0.3331, 0.0141], ["Ga", 0.1666, 0.6666, 0.0562], ["Ga", 0.3326, 0.9996, 0.0562], ["Ga", 0.1662, 0.1655, 0.0556], ["Ga", 0.3337, 0.4998, 0.0559], ["Ga", 0.5002, 0.8328, 0.0559], ["Ga", 0.4998, 0.3328, 0.0553], ["Ga", 0.6661, 0.6664, 0.0557], ["Ga", 0.8339, 0.9995, 0.0558], ["Ga", 0.6667, 0.1669, 0.0557], ["Ga", 0.8326, 0.4993, 0.056], ["Ga", 0.0005, 0.8342, 0.0552], ["Ga", 0.0, 0.3332, 0.056], ["N", 0.0, 0.5, 0.0699], ["N", 0.1667, 0.8333, 0.0699], ["N", 0.0, 0.0, 0.0699], ["N", 0.1667, 0.3333, 0.0699], ["N", 0.3333, 0.6667, 0.0699], ["N", 0.3333, 0.1667, 0.0699], ["N", 0.5, 0.5, 0.0699], ["N", 0.6667, 0.8333, 0.0699], ["N", 0.5, 0.0, 0.0699], ["N", 0.6667, 0.3333, 0.0699], ["N", 0.8333, 0.6667, 0.0699], ["N", 0.8333, 0.1667, 0.0699], ["Ga", 0.0, 0.5, 0.1122], ["Ga", 0.1667, 0.8333, 0.1122], ["Ga", 0.0, 0.0, 0.1122], ["Ga", 0.1667, 0.3333, 0.1122], ["Ga", 0.3333, 0.6667, 0.1122], ["Ga", 0.3333, 0.1667, 0.1122], ["Ga", 0.5, 0.5, 0.1122], ["Ga", 0.6667, 0.8333, 0.1122], ["Ga", 0.5, 0.0, 0.1122], ["Ga", 0.6667, 0.3333, 0.1122], ["Ga", 0.8333, 0.6667, 0.1122], ["Ga", 0.8333, 0.1667, 0.1122], ["N", 0.1667, 0.6667, 0.126], ["N", 0.3333, 1.0, 0.126], ["N", 0.1667, 0.1667, 0.126], ["N", 0.3333, 0.5, 0.126], ["N", 0.5, 0.8333, 0.126], ["N", 0.5, 0.3333, 0.126], ["N", 0.6667, 0.6667, 0.126], ["N", 0.8333, 1.0, 0.126], ["N", 0.6667, 0.1667, 0.126], ["N", 0.8333, 0.5, 0.126], ["N", 0.0, 0.8333, 0.126], ["N", 1.0, 0.3333, 0.126], ["Ga", 0.1667, 0.6667, 0.1683], ["Ga", 0.3333, 1.0, 0.1683], ["Ga", 0.1667, 0.1667, 0.1683], ["Ga", 0.3333, 0.5, 0.1683], ["Ga", 0.5, 0.8333, 0.1683], ["Ga", 0.5, 0.3333, 0.1683], ["Ga", 0.6667, 0.6667, 0.1683], ["Ga", 0.8333, 1.0, 0.1683], ["Ga", 0.6667, 0.1667, 0.1683], ["Ga", 0.8333, 0.5, 0.1683], ["Ga", 0.0, 0.8333, 0.1683], ["Ga", 1.0, 0.3333, 0.1683], ["N", 0.0, 0.5, 0.1821], ["N", 0.1667, 0.8333, 0.1821], ["N", 0.0, 0.0, 0.1821], ["N", 0.1667, 0.3333, 0.1821], ["N", 0.3333, 0.6667, 0.1821], ["N", 0.3333, 0.1667, 0.1821], ["N", 0.5, 0.5, 0.1821], ["N", 0.6667, 0.8333, 0.1821], ["N", 0.5, 0.0, 0.1821], ["N", 0.6667, 0.3333, 0.1821], ["N", 0.8333, 0.6667, 0.1821], ["N", 0.8333, 0.1667, 0.1821], ["Ga", 0.0, 0.5, 0.2244], ["Ga", 0.1667, 0.8333, 0.2244], ["Ga", 0.0, 0.0, 0.2244], ["Ga", 0.1667, 0.3333, 0.2244], ["Ga", 0.3333, 0.6667, 0.2244], ["Ga", 0.3333, 0.1667, 0.2244], ["Ga", 0.5, 0.5, 0.2244], ["Ga", 0.6667, 0.8333, 0.2244], ["Ga", 0.5, 0.0, 0.2244], ["Ga", 0.6667, 0.3333, 0.2244], ["Ga", 0.8333, 0.6667, 0.2244], ["Ga", 0.8333, 0.1667, 0.2244], ["N", 0.1667, 0.6667, 0.2383], ["N", 0.3333, 1.0, 0.2383], ["N", 0.1667, 0.1667, 0.2383], ["N", 0.3333, 0.5, 0.2383], ["N", 0.5, 0.8333, 0.2383], ["N", 0.5, 0.3333, 0.2383], ["N", 0.6667, 0.6667, 0.2383], ["N", 0.8333, 1.0, 0.2383], ["N", 0.6667, 0.1667, 0.2383], ["N", 0.8333, 0.5, 0.2383], ["N", 0.0, 0.8333, 0.2383], ["N", 1.0, 0.3333, 0.2383], ["H", 0.3333, 1.0, 0.2603], ["H", 0.1667, 0.1667, 0.2603], ["H", 0.3333, 0.5, 0.2603], ["H", 0.5, 0.8333, 0.2603], ["H", 0.6667, 0.6667, 0.2603], ["H", 0.6667, 0.1667, 0.2603], ["H", 0.8333, 0.5, 0.2603], ["H", 0.0, 0.8333, 0.2603], ["H", 1.0, 0.3333, 0.2603], ["Sn", 0.1784, 0.6709, 0.667], ["N", 0.2138, 0.4434, 0.8562], ["Sn", 0.1537, 0.2603, 0.8758], ["O", 0.9117, 0.3383, 0.7576], ["Sn", 0.3062, 0.6375, 0.8779], ["Al", 0.8647, 0.5, 0.6665], ["N", 0.6701, 0.9771, 0.6929], ["O", 0.3421, 0.1275, 0.7449], ["N", 0.4771, 0.8268, 0.8588], ["O", 0.4939, 0.4942, 0.647], ["O", 0.9828, 0.1661, 0.794], ["O", 0.2605, 0.7589, 0.9058], ["O", 0.8782, 0.3795, 0.6949], ["Sn", 0.3607, 0.9759, 0.724], ["O", 0.2145, 0.3502, 0.7562], ["N", 0.3391, 0.6513, 0.6465], ["Sn", 0.0008, 0.3311, 0.9395], ["N", 0.3332, 0.7989, 0.699], ["N", 0.5107, 0.4681, 0.7581], ["Al", 0.8149, 0.1723, 0.8926], ["O", 0.4701, 0.0721, 0.9112], ["Al", 0.1754, 0.1642, 0.9433], ["N", 0.9748, 0.6659, 0.9095], ["Al", 0.2858, 0.6219, 0.7202], ["O", 0.5047, 0.1983, 0.8494], ["Sn", 0.8931, 0.9716, 0.7716], ["N", 0.5493, 0.0194, 0.7431], ["O", 0.0043, 0.4922, 0.6454], ["Sn", 0.6491, 0.1477, 0.941], ["O", 0.0385, 0.6249, 0.7955], ["O", 0.2677, 0.9053, 0.8576], ["O", 0.3447, 0.1166, 0.7979], ["Sn", 0.4793, 0.0132, 0.8709], ["O", 0.3051, 0.6456, 0.9609], ["O", 0.2277, 0.8599, 0.7565], ["O", 0.2514, 0.2557, 0.9107], ["O", 0.9674, 0.0898, 0.8571], ["O", 0.9215, 0.3244, 0.8285], ["O", 0.6744, 0.8462, 0.9607], ["O", 0.1184, 0.5827, 0.7382], ["O", 0.7303, 0.5949, 0.7998], ["N", 0.3498, 0.3352, 0.6933], ["O", 0.0713, 0.0033, 0.7586], ["Al", 0.3711, 0.2083, 0.8287], ["Al", 0.1681, 0.7775, 0.8271], ["N", 0.8346, 0.1574, 0.9597], ["O", 0.3533, 0.6582, 0.7575], ["Al", 0.3294, 0.4888, 0.6695], ["O", 0.1761, 0.9501, 0.9131], ["O", 0.4347, 0.6226, 0.6987], ["Al", 0.3237, 0.9915, 0.9391], ["O", 0.2981, 0.1217, 0.9593], ["Sn", 0.6729, 0.1575, 0.6721], ["Sn", 0.8122, 0.4959, 0.9341], ["Sn", 0.3437, 0.2991, 0.7364], ["O", 0.0059, 0.5096, 0.9592], ["Al", 0.0945, 0.4689, 0.8327], ["Sn", 0.336, 0.4953, 0.9396], ["O", 0.4723, 0.0049, 0.9619], ["Sn", 0.5003, 0.802, 0.6727], ["O", 0.4918, 0.1438, 0.6892], ["Al", 0.1453, 0.8107, 0.8877], ["O", 0.8219, 0.502, 0.8505], ["O", 0.8234, 0.3189, 0.9123], ["O", 0.8204, 0.8518, 0.9136], ["O", 0.2126, 0.1457, 0.8483], ["Al", 0.053, 0.3227, 0.7739], ["Al", 0.9364, 0.4734, 0.7303], ["Sn", 0.7212, 0.3081, 0.8394], ["Al", 0.7009, 0.7103, 0.8224], ["N", 0.2025, 0.9977, 0.6906], ["N", 0.7092, 0.1364, 0.86], ["Al", 0.8457, 0.6306, 0.8752], ["N", 0.6996, 0.3423, 0.7945], ["O", 0.0154, 0.0053, 0.6456], ["Sn", 0.6993, 0.6129, 0.7356], ["Al", 0.0442, 0.8379, 0.6765], ["N", 0.1781, 0.8398, 0.6462], ["Al", 0.172, 0.6563, 0.9389], ["N", 0.4383, 0.6012, 0.9033], ["O", 0.8766, 0.8266, 0.6857], ["O", 0.9856, 0.2159, 0.903], ["N", 0.8302, 0.5445, 0.747], ["N", 0.1679, 0.32, 0.9595], ["Sn", 0.6948, 0.1726, 0.7695], ["Al", 0.5813, 0.4208, 0.7915], ["Sn", 0.5182, 0.3468, 0.6709], ["O", 0.1699, 0.4693, 0.7971], ["Sn", 0.176, 0.1619, 0.673], ["O", 0.003, 0.7961, 0.8619], ["O", 0.8162, 0.0698, 0.7485], ["Al", 0.0197, 0.3249, 0.6718], ["N", 0.6652, 0.0283, 0.8011], ["N", 0.8477, 0.1754, 0.6496], ["N", 0.6698, 0.3304, 0.9575], ["O", 0.7039, 0.5421, 0.9032], ["O", 0.1382, 0.632, 0.8497], ["O", 0.3014, 0.7783, 0.8032], ["Sn", 0.0301, 0.96, 0.838], ["Al", 0.2105, 0.9943, 0.7761], ["Sn", 0.641, 0.6852, 0.9016], ["O", 0.4925, 0.9967, 0.6464], ["O", 0.9986, 0.6571, 0.6864], ["O", 0.7185, 0.6898, 0.8598], ["O", 0.0079, 0.1668, 0.6921], ["N", 0.6765, 0.809, 0.6487], ["O", 0.7066, 0.0268, 0.9142], ["Al", 0.1947, 0.6915, 0.7706], ["O", 0.8229, 0.6272, 0.6445], ["Al", 0.3354, 0.0088, 0.6622], ["O", 0.1702, 0.4889, 0.6906], ["Sn", 0.9821, 0.8293, 0.935], ["Sn", 0.3722, 0.5189, 0.7842], ["Al", 0.6616, 0.9438, 0.7324], ["Sn", 0.4978, 0.8504, 0.8154], ["Sn", 0.8457, 0.9952, 0.6702], ["O", 0.4382, 0.3859, 0.8139], ["O", 0.5322, 0.6841, 0.8078], ["O", 0.1119, 0.8866, 0.8086], ["N", 0.1758, 0.3301, 0.6491], ["Al", 0.858, 0.5424, 0.7868], ["O", 0.6651, 0.5482, 0.693], ["O", 0.8456, 0.6636, 0.9609], ["Sn", 0.8374, 0.1018, 0.8279], ["N", 0.998, 0.0065, 0.9546], ["O", 0.1585, 0.5015, 0.9178], ["O", 0.7153, 0.8048, 0.7432], ["Al", 0.8072, 0.9794, 0.9409], ["O", 0.4963, 0.5047, 0.9598], ["O", 0.3537, 0.1679, 0.6441], ["N", 0.6863, 0.3419, 0.6512], ["N", 0.8396, 0.8964, 0.8141], ["Al", 0.7296, 0.6865, 0.6662], ["O", 0.1818, 0.8176, 0.9583]]}, "structure_after_r2scan": {"lattice_angstrom": [[9.567, 5.524, 0.0], [-9.567, 5.524, 0.0], [0.0, 0.0, 46.29]], "sites_fractional": [["Ga", 0.0036, 0.4966, 0.6045], ["Ga", 0.1667, 0.8318, 0.6059], ["Ga", 0.0036, 0.0001, 0.6053], ["Ga", 0.1704, 0.3324, 0.608], ["Ga", 0.3363, 0.6646, 0.606], ["Ga", 0.337, 0.1676, 0.6034], ["Ga", 0.4989, 0.4996, 0.6059], ["Ga", 0.6689, 0.8289, 0.6076], ["Ga", 0.5009, 0.9981, 0.6054], ["Ga", 0.6703, 0.3342, 0.608], ["Ga", 0.8344, 0.6614, 0.6046], ["Ga", 0.8374, 0.1689, 0.6081], ["N", 0.1688, 0.6654, 0.5919], ["N", 0.3354, 0.9991, 0.5916], ["N", 0.1694, 0.1664, 0.5919], ["N", 0.3342, 0.4978, 0.5917], ["N", 0.5043, 0.8332, 0.5927], ["N", 0.5056, 0.3356, 0.5926], ["N", 0.6678, 0.6637, 0.5922], ["N", 0.8343, 0.9996, 0.5934], ["N", 0.6689, 0.1672, 0.5935], ["N", 0.8358, 0.4957, 0.5919], ["N", 0.9992, 0.8313, 0.5921], ["N", 0.0033, 0.3305, 0.5923], ["Ga", 0.1672, 0.6665, 0.55], ["Ga", 0.3336, 0.9995, 0.5496], ["Ga", 0.1667, 0.1673, 0.5499], ["Ga", 0.333, 0.4993, 0.55], ["Ga", 0.5008, 0.8332, 0.5503], ["Ga", 0.5017, 0.3345, 0.5501], ["Ga", 0.6665, 0.6665, 0.5501], ["Ga", 0.833, 0.0001, 0.5508], ["Ga", 0.6675, 0.1672, 0.5507], ["Ga", 0.8334, 0.4989, 0.5498], ["Ga", 0.0, 0.8333, 0.5499], ["Ga", 0.0006, 0.3324, 0.5503], ["N", 0.0, 0.5, 0.5362], ["N", 0.1667, 0.8333, 0.5362], ["N", 0.0, 0.0, 0.5362], ["N", 0.1667, 0.3333, 0.5362], ["N", 0.3333, 0.6667, 0.5362], ["N", 0.3333, 0.1667, 0.5362], ["N", 0.5, 0.5, 0.5362], ["N", 0.6667, 0.8333, 0.5362], ["N", 0.5, 0.0, 0.5362], ["N", 0.6667, 0.3333, 0.5362], ["N", 0.8333, 0.6667, 0.5362], ["N", 0.8333, 0.1667, 0.5362], ["Ga", 0.0, 0.5, 0.4939], ["Ga", 0.1667, 0.8333, 0.4939], ["Ga", 0.0, 0.0, 0.4939], ["Ga", 0.1667, 0.3333, 0.4939], ["Ga", 0.3333, 0.6667, 0.4939], ["Ga", 0.3333, 0.1667, 0.4939], ["Ga", 0.5, 0.5, 0.4939], ["Ga", 0.6667, 0.8333, 0.4939], ["Ga", 0.5, 0.0, 0.4939], ["Ga", 0.6667, 0.3333, 0.4939], ["Ga", 0.8333, 0.6667, 0.4939], ["Ga", 0.8333, 0.1667, 0.4939], ["N", 0.1667, 0.6667, 0.4801], ["N", 0.3333, 1.0, 0.4801], ["N", 0.1667, 0.1667, 0.4801], ["N", 0.3333, 0.5, 0.4801], ["N", 0.5, 0.8333, 0.4801], ["N", 0.5, 0.3333, 0.4801], ["N", 0.6667, 0.6667, 0.4801], ["N", 0.8333, 1.0, 0.4801], ["N", 0.6667, 0.1667, 0.4801], ["N", 0.8333, 0.5, 0.4801], ["N", 0.0, 0.8333, 0.4801], ["N", 1.0, 0.3333, 0.4801], ["Ga", 0.1667, 0.6667, 0.4378], ["Ga", 0.3333, 1.0, 0.4378], ["Ga", 0.1667, 0.1667, 0.4378], ["Ga", 0.3333, 0.5, 0.4378], ["Ga", 0.5, 0.8333, 0.4378], ["Ga", 0.5, 0.3333, 0.4378], ["Ga", 0.6667, 0.6667, 0.4378], ["Ga", 0.8333, 1.0, 0.4378], ["Ga", 0.6667, 0.1667, 0.4378], ["Ga", 0.8333, 0.5, 0.4378], ["Ga", 0.0, 0.8333, 0.4378], ["Ga", 1.0, 0.3333, 0.4378], ["N", 0.0, 0.5, 0.424], ["N", 0.1667, 0.8333, 0.424], ["N", 0.0, 0.0, 0.424], ["N", 0.1667, 0.3333, 0.424], ["N", 0.3333, 0.6667, 0.424], ["N", 0.3333, 0.1667, 0.424], ["N", 0.5, 0.5, 0.424], ["N", 0.6667, 0.8333, 0.424], ["N", 0.5, 0.0, 0.424], ["N", 0.6667, 0.3333, 0.424], ["N", 0.8333, 0.6667, 0.424], ["N", 0.8333, 0.1667, 0.424], ["Ga", 0.0, 0.5, 0.3817], ["Ga", 0.1667, 0.8333, 0.3817], ["Ga", 0.0, 0.0, 0.3817], ["Ga", 0.1667, 0.3333, 0.3817], ["Ga", 0.3333, 0.6667, 0.3817], ["Ga", 0.3333, 0.1667, 0.3817], ["Ga", 0.5, 0.5, 0.3817], ["Ga", 0.6667, 0.8333, 0.3817], ["Ga", 0.5, 0.0, 0.3817], ["Ga", 0.6667, 0.3333, 0.3817], ["Ga", 0.8333, 0.6667, 0.3817], ["Ga", 0.8333, 0.1667, 0.3817], ["N", 0.1667, 0.6667, 0.3679], ["N", 0.3333, 1.0, 0.3679], ["N", 0.1667, 0.1667, 0.3679], ["N", 0.3333, 0.5, 0.3679], ["N", 0.5, 0.8333, 0.3679], ["N", 0.5, 0.3333, 0.3679], ["N", 0.6667, 0.6667, 0.3679], ["N", 0.8333, 1.0, 0.3679], ["N", 0.6667, 0.1667, 0.3679], ["N", 0.8333, 0.5, 0.3679], ["N", 0.0, 0.8333, 0.3679], ["N", 1.0, 0.3333, 0.3679], ["H", 0.3333, 1.0, 0.3458], ["H", 0.1667, 0.1667, 0.3458], ["H", 0.3333, 0.5, 0.3458], ["H", 0.5, 0.8333, 0.3458], ["H", 0.6667, 0.6667, 0.3458], ["H", 0.6667, 0.1667, 0.3458], ["H", 0.8333, 0.5, 0.3458], ["H", 0.0, 0.8333, 0.3458], ["H", 1.0, 0.3333, 0.3458], ["Ga", 0.9974, 0.5036, 0.001], ["Ga", 0.1668, 0.8331, 0.9997], ["Ga", 0.9967, 0.0037, 0.9976], ["Ga", 0.1662, 0.3353, 0.0008], ["Ga", 0.3314, 0.6677, 0.0009], ["Ga", 0.3303, 0.1648, 0.9996], ["Ga", 0.4989, 0.5019, 0.9991], ["Ga", 0.6649, 0.835, 0.9992], ["Ga", 0.4947, 0.9992, 0.0015], ["Ga", 0.6645, 0.3363, 0.9984], ["Ga", 0.8309, 0.6691, 0.001], ["Ga", 0.8317, 0.167, 0.0006], ["N", 0.1643, 0.668, 0.0143], ["N", 0.3284, 0.9993, 0.0145], ["N", 0.1644, 0.1665, 0.0136], ["N", 0.3326, 0.5018, 0.0143], ["N", 0.4974, 0.8339, 0.0139], ["N", 0.4962, 0.3327, 0.013], ["N", 0.6648, 0.668, 0.0138], ["N", 0.8335, 0.0013, 0.0143], ["N", 0.6636, 0.1678, 0.0137], ["N", 0.8309, 0.5019, 0.014], ["N", 0.001, 0.8377, 0.0125], ["N", 0.999, 0.3371, 0.0139], ["Ga", 0.1665, 0.667, 0.0563], ["Ga", 0.3325, 0.0, 0.0563], ["Ga", 0.166, 0.166, 0.0557], ["Ga", 0.3336, 0.5001, 0.0561], ["Ga", 0.5002, 0.8334, 0.056], ["Ga", 0.4995, 0.3333, 0.0554], ["Ga", 0.666, 0.6668, 0.0558], ["Ga", 0.8338, 0.9999, 0.0558], ["Ga", 0.6665, 0.1672, 0.0558], ["Ga", 0.8326, 0.4998, 0.0561], ["Ga", 0.0006, 0.8348, 0.0553], ["Ga", 1.0, 0.3337, 0.0561], ["N", 0.0, 0.5, 0.0699], ["N", 0.1667, 0.8333, 0.0699], ["N", 0.0, 0.0, 0.0699], ["N", 0.1667, 0.3333, 0.0699], ["N", 0.3333, 0.6667, 0.0699], ["N", 0.3333, 0.1667, 0.0699], ["N", 0.5, 0.5, 0.0699], ["N", 0.6667, 0.8333, 0.0699], ["N", 0.5, 0.0, 0.0699], ["N", 0.6667, 0.3333, 0.0699], ["N", 0.8333, 0.6667, 0.0699], ["N", 0.8333, 0.1667, 0.0699], ["Ga", 0.0, 0.5, 0.1122], ["Ga", 0.1667, 0.8333, 0.1122], ["Ga", 0.0, 0.0, 0.1122], ["Ga", 0.1667, 0.3333, 0.1122], ["Ga", 0.3333, 0.6667, 0.1122], ["Ga", 0.3333, 0.1667, 0.1122], ["Ga", 0.5, 0.5, 0.1122], ["Ga", 0.6667, 0.8333, 0.1122], ["Ga", 0.5, 0.0, 0.1122], ["Ga", 0.6667, 0.3333, 0.1122], ["Ga", 0.8333, 0.6667, 0.1122], ["Ga", 0.8333, 0.1667, 0.1122], ["N", 0.1667, 0.6667, 0.126], ["N", 0.3333, 1.0, 0.126], ["N", 0.1667, 0.1667, 0.126], ["N", 0.3333, 0.5, 0.126], ["N", 0.5, 0.8333, 0.126], ["N", 0.5, 0.3333, 0.126], ["N", 0.6667, 0.6667, 0.126], ["N", 0.8333, 1.0, 0.126], ["N", 0.6667, 0.1667, 0.126], ["N", 0.8333, 0.5, 0.126], ["N", 0.0, 0.8333, 0.126], ["N", 1.0, 0.3333, 0.126], ["Ga", 0.1667, 0.6667, 0.1683], ["Ga", 0.3333, 1.0, 0.1683], ["Ga", 0.1667, 0.1667, 0.1683], ["Ga", 0.3333, 0.5, 0.1683], ["Ga", 0.5, 0.8333, 0.1683], ["Ga", 0.5, 0.3333, 0.1683], ["Ga", 0.6667, 0.6667, 0.1683], ["Ga", 0.8333, 1.0, 0.1683], ["Ga", 0.6667, 0.1667, 0.1683], ["Ga", 0.8333, 0.5, 0.1683], ["Ga", 0.0, 0.8333, 0.1683], ["Ga", 1.0, 0.3333, 0.1683], ["N", 0.0, 0.5, 0.1821], ["N", 0.1667, 0.8333, 0.1821], ["N", 0.0, 0.0, 0.1821], ["N", 0.1667, 0.3333, 0.1821], ["N", 0.3333, 0.6667, 0.1821], ["N", 0.3333, 0.1667, 0.1821], ["N", 0.5, 0.5, 0.1821], ["N", 0.6667, 0.8333, 0.1821], ["N", 0.5, 0.0, 0.1821], ["N", 0.6667, 0.3333, 0.1821], ["N", 0.8333, 0.6667, 0.1821], ["N", 0.8333, 0.1667, 0.1821], ["Ga", 0.0, 0.5, 0.2244], ["Ga", 0.1667, 0.8333, 0.2244], ["Ga", 0.0, 0.0, 0.2244], ["Ga", 0.1667, 0.3333, 0.2244], ["Ga", 0.3333, 0.6667, 0.2244], ["Ga", 0.3333, 0.1667, 0.2244], ["Ga", 0.5, 0.5, 0.2244], ["Ga", 0.6667, 0.8333, 0.2244], ["Ga", 0.5, 0.0, 0.2244], ["Ga", 0.6667, 0.3333, 0.2244], ["Ga", 0.8333, 0.6667, 0.2244], ["Ga", 0.8333, 0.1667, 0.2244], ["N", 0.1667, 0.6667, 0.2383], ["N", 0.3333, 1.0, 0.2383], ["N", 0.1667, 0.1667, 0.2383], ["N", 0.3333, 0.5, 0.2383], ["N", 0.5, 0.8333, 0.2383], ["N", 0.5, 0.3333, 0.2383], ["N", 0.6667, 0.6667, 0.2383], ["N", 0.8333, 1.0, 0.2383], ["N", 0.6667, 0.1667, 0.2383], ["N", 0.8333, 0.5, 0.2383], ["N", 0.0, 0.8333, 0.2383], ["N", 1.0, 0.3333, 0.2383], ["H", 0.3333, 1.0, 0.2603], ["H", 0.1667, 0.1667, 0.2603], ["H", 0.3333, 0.5, 0.2603], ["H", 0.5, 0.8333, 0.2603], ["H", 0.6667, 0.6667, 0.2603], ["H", 0.6667, 0.1667, 0.2603], ["H", 0.8333, 0.5, 0.2603], ["H", 0.0, 0.8333, 0.2603], ["H", 1.0, 0.3333, 0.2603], ["Sn", 0.176, 0.6741, 0.6667], ["N", 0.2075, 0.4527, 0.8562], ["Sn", 0.1483, 0.2697, 0.8754], ["O", 0.9054, 0.3466, 0.7577], ["Sn", 0.2992, 0.6451, 0.878], ["Al", 0.8611, 0.5027, 0.6663], ["N", 0.668, 0.9829, 0.6928], ["O", 0.3386, 0.1361, 0.7451], ["N", 0.4723, 0.8372, 0.859], ["O", 0.4889, 0.4953, 0.6467], ["O", 0.9792, 0.1769, 0.794], ["O", 0.2539, 0.7662, 0.9058], ["O", 0.8615, 0.3819, 0.6956], ["Sn", 0.3548, 0.9827, 0.7235], ["O", 0.21, 0.357, 0.7561], ["N", 0.3371, 0.6545, 0.6467], ["Sn", 0.999, 0.3397, 0.9397], ["N", 0.33, 0.8029, 0.699], ["N", 0.5059, 0.4765, 0.7575], ["Al", 0.8101, 0.1834, 0.8926], ["O", 0.4648, 0.0793, 0.9112], ["Al", 0.1721, 0.1702, 0.9429], ["N", 0.9666, 0.6744, 0.9087], ["Al", 0.2801, 0.6258, 0.72], ["O", 0.5001, 0.2111, 0.8495], ["Sn", 0.8906, 0.9828, 0.7717], ["N", 0.544, 0.0262, 0.743], ["O", 0.0011, 0.4913, 0.6458], ["Sn", 0.6459, 0.1576, 0.9409], ["O", 0.0339, 0.6326, 0.7949], ["O", 0.2617, 0.9145, 0.8576], ["O", 0.3409, 0.1193, 0.7986], ["Sn", 0.4736, 0.0238, 0.8705], ["O", 0.3055, 0.6518, 0.9612], ["O", 0.223, 0.8672, 0.7562], ["O", 0.2449, 0.262, 0.9101], ["O", 0.9608, 0.0978, 0.8569], ["O", 0.9167, 0.3347, 0.8283], ["O", 0.673, 0.8551, 0.9609], ["O", 0.1124, 0.5877, 0.7379], ["O", 0.7247, 0.6041, 0.7993], ["N", 0.3471, 0.339, 0.693], ["O", 0.0692, 0.0149, 0.7591], ["Al", 0.366, 0.2171, 0.8284], ["Al", 0.1662, 0.7878, 0.8268], ["N", 0.8315, 0.1662, 0.9596], ["O", 0.3473, 0.6643, 0.7572], ["Al", 0.3281, 0.4922, 0.6692], ["O", 0.1709, 0.9567, 0.9135], ["O", 0.4298, 0.6257, 0.6987], ["Al", 0.3193, 0.9973, 0.9393], ["O", 0.2941, 0.1277, 0.9593], ["Sn", 0.6745, 0.1666, 0.6726], ["Sn", 0.8068, 0.5045, 0.9336], ["Sn", 0.3399, 0.3072, 0.7361], ["O", 0.0056, 0.5184, 0.9592], ["Al", 0.0897, 0.4792, 0.8324], ["Sn", 0.3343, 0.5021, 0.9395], ["O", 0.4708, 0.0143, 0.962], ["Sn", 0.498, 0.8067, 0.6728], ["O", 0.4903, 0.1492, 0.6893], ["Al", 0.1395, 0.8196, 0.8877], ["O", 0.8145, 0.5118, 0.8503], ["O", 0.8191, 0.3294, 0.9122], ["O", 0.815, 0.8624, 0.9132], ["O", 0.207, 0.1559, 0.8477], ["Al", 0.0487, 0.333, 0.7737], ["Al", 0.929, 0.4804, 0.73], ["Sn", 0.7156, 0.318, 0.8389], ["Al", 0.6965, 0.7203, 0.8217], ["N", 0.2022, 0.0003, 0.6908], ["N", 0.7038, 0.1475, 0.8601], ["Al", 0.8386, 0.641, 0.8749], ["N", 0.6949, 0.3527, 0.7942], ["O", 0.0137, 0.0072, 0.6459], ["Sn", 0.6939, 0.621, 0.735], ["Al", 0.0421, 0.8408, 0.6765], ["N", 0.1754, 0.8429, 0.6463], ["Al", 0.1738, 0.6653, 0.9397], ["N", 0.4331, 0.6105, 0.9032], ["O", 0.875, 0.8299, 0.6863], ["O", 0.9813, 0.2267, 0.9025], ["N", 0.8267, 0.556, 0.7467], ["N", 0.166, 0.3265, 0.9594], ["Sn", 0.6882, 0.182, 0.7691], ["Al", 0.5767, 0.4302, 0.7908], ["Sn", 0.515, 0.35, 0.6704], ["O", 0.1666, 0.4785, 0.797], ["Sn", 0.1753, 0.1641, 0.6728], ["O", 0.9961, 0.8091, 0.8626], ["O", 0.8099, 0.0769, 0.7489], ["Al", 0.0224, 0.3279, 0.6703], ["N", 0.6592, 0.0425, 0.8018], ["N", 0.8472, 0.1794, 0.6499], ["N", 0.6687, 0.3397, 0.9578], ["O", 0.6974, 0.5532, 0.9031], ["O", 0.1322, 0.642, 0.8494], ["O", 0.2978, 0.7875, 0.8029], ["Sn", 0.0245, 0.9691, 0.8375], ["Al", 0.2073, 0.0018, 0.7761], ["Sn", 0.6358, 0.6968, 0.9008], ["O", 0.4905, 0.9998, 0.6467], ["O", 0.9966, 0.6595, 0.6863], ["O", 0.7122, 0.7004, 0.8592], ["O", 0.0079, 0.17, 0.692], ["N", 0.6754, 0.8124, 0.6492], ["O", 0.703, 0.037, 0.9141], ["Al", 0.1894, 0.698, 0.7702], ["O", 0.8226, 0.6311, 0.6447], ["Al", 0.3344, 0.0116, 0.6618], ["O", 0.1649, 0.4895, 0.6904], ["Sn", 0.9741, 0.8375, 0.9344], ["Sn", 0.3676, 0.5265, 0.7839], ["Al", 0.6571, 0.9511, 0.7323], ["Sn", 0.4943, 0.8605, 0.8154], ["Sn", 0.8436, 0.9988, 0.6704], ["O", 0.4308, 0.3935, 0.8127], ["O", 0.5265, 0.6932, 0.8075], ["O", 0.1055, 0.8934, 0.8085], ["N", 0.1755, 0.3326, 0.6487], ["Al", 0.8537, 0.5523, 0.7863], ["O", 0.6612, 0.5523, 0.6928], ["O", 0.8456, 0.6718, 0.9609], ["Sn", 0.8328, 0.1138, 0.8278], ["N", 0.9939, 0.0146, 0.9546], ["O", 0.1568, 0.511, 0.918], ["O", 0.7092, 0.8113, 0.743], ["Al", 0.8034, 0.9892, 0.9409], ["O", 0.4944, 0.5129, 0.9599], ["O", 0.3506, 0.1704, 0.6442], ["N", 0.6831, 0.3459, 0.6509], ["N", 0.8345, 0.9064, 0.8136], ["Al", 0.7299, 0.6912, 0.6662], ["O", 0.1836, 0.8238, 0.9584]]}, "definitions": "The barrier for holes is the channel's valence edge less the insulator's, and that for electrons is the insulator's conduction edge less the channel's. By our own rule, the glass's valence edge passes over one filled level for every 20 anions, which in oxides usually puts it 0.2 to 0.7 eV under the highest, and with nitrogen can put it further. Its conduction edge passes over up to as many empty levels that are spread over fewer than ten atoms.", "notes_on_the_results": {"known_limit": "Against 12 measured cases on GaN and SiC, ten of this method's conduction edges were within about 0.8 eV, as often high as low. MgO's was about 3 eV too low, and that of an oxide of Al and Ti 1.5 eV too high. So a change in the barrier for electrons between insulators was no better than predicting none. "}, "run_times": ["r²SCAN and HSE06 on the channel's crystal (4 atoms): 11 s on 16 vCPUs (Intel Xeon).", "melt, quench and vibrations of the glass with PET-MAD, 6 runs (121 atoms): 2,800 to 3,407 s each on 4 vCPUs (AMD EPYC).", "r²SCAN relaxation of the glass in the DFT code, 6 runs (121 atoms): 227 to 427 s each on 16 vCPUs (AMD EPYC).", "levels of the glass in the DFT code, once with HSE06 and twice with dielectric-dependent PBE0, 6 runs (121 atoms): 263 to 874 s each on 16 vCPUs (AMD EPYC, Intel Xeon).", "melt and quench of the insulator on the channel with PET-MAD, 10 runs (302 atoms): 871 to 1,861 s each on 16 vCPUs (AMD EPYC, Intel Xeon).", "r²SCAN relaxation of the stack in the DFT code, 10 runs (392 atoms): 388 to 1,066 s each on 16 vCPUs (AMD EPYC, Intel Xeon)."]}